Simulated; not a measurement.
{"formula": "Y2PdTe", "space_group": "R-3m", "property": "orbital make-up of the electronic states", "method": {"name": "r²SCAN+rVV10, with Löwdin's projections of the states", "program": "our DFT code", "known_error": "In our tests on 61 crystals, our DFT code and VASP agreed within 0.05 eV on a centre and 1 point on a share nine times in ten, but another choice of orbitals often changes a share by 10 to 60% of itself, and typically moves a centre by 0.1 eV, or by 0.3 for an early metal's d and 0.7 for a metal's p."}, "notes": ["Our DFT code projects the states on free atoms' orbitals, made orthogonal by Löwdin's method, and our own script averages over energy, so counts and shares are approximate.", "A shell's centre is the mean energy of the middle 80% of its filled states, over all its element's atoms, and its marks are the means around their 10% and 90% points. Its count includes its share of the bonds, so a formally empty shell has one too.", "Energies are from the Fermi level, and states are counted down to −12 eV, or −17 for Y 4d, Te 5s and Te 5p. A shell may have gaps between its marks, so its centre is a mean and needn't be a level. Weight in a distant band can pull a mark far out, and the centre too.", "Densities of states are of both spins, and are converged to about 5%, except beside narrow peaks and in dips. Those at the Fermi level are averaged over about 0.1 eV, so beside a steep edge they take in its tail.", "The rest of the states lies in shells that aren't named, such as most elements' outer s, or in no orbital, as between the atoms. Most metals' empty p shells aren't projected on, so their neighbours' counts and shares take in part of that weight.", "The d shell of Y is wide enough to take in part of the neighbours' states, so its weight in the filled states and at the Fermi level can be too high.", "These states are calculated without spin–orbit coupling, which would split Te 5p."], "values": {"filled_shells": {"Y 4d": {"electrons_per_atom": 1.9, "centre_eV": -2.58, "lower_mark_eV": -5.9, "upper_mark_eV": -0.3}, "Pd 4d": {"electrons_per_atom": 9.3, "centre_eV": -3.69, "lower_mark_eV": -4.2, "upper_mark_eV": -3.2}, "Te 5s": {"electrons_per_atom": 1.7, "centre_eV": -12.05, "lower_mark_eV": -12.4, "upper_mark_eV": -11.0}, "Te 5p": {"electrons_per_atom": 4.6, "centre_eV": -3.66, "lower_mark_eV": -5.0, "upper_mark_eV": -2.3}}, "states_at_the_fermi_level_per_eV_per_atom": 0.65, "mean_states_per_eV_per_atom_in_ranges_from_the_fermi_level": {"−1.5 to 0 eV": 0.33, "−0.3 to 0 eV": 0.48, "0 to 0.3 eV": 0.72, "0 to 1.5 eV": 0.66}, "shares_at_the_fermi_level_percent": {"Y 4d": 70, "Te 5p": 4, "Pd 4d": 2, "the rest": 24}, "states_at_the_fermi_level_per_eV_per_atom_of_its_element": {"Y 4d": 0.9, "Pd 4d": 0.051, "Te 5s": 0.01, "Te 5p": 0.098}}, "structure": {"cell": {"a": 4.123, "c": 21.792}, "sites": [["Y", "6c", 0, 0, 0.2614], ["Pd", "3a", 0, 0, 0], ["Te", "3b", 0, 0, 0.5]], "relaxed_in": "r²SCAN+rVV10", "starting_structure": "a calculated one from the Alexandria database"}, "ground_state": {"method": "r²SCAN+rVV10", "program": "our DFT code", "energy_above_hull_meV_per_atom": 77, "magnetic_order": "none"}, "notes_on_the_results": {"notes": ["Within 1.5 eV of the Fermi level the density of states, per eV and atom and averaged over about 0.1 eV, is highest (1.00) at +1.10 eV. It stays above half of that from −0.08 to +1.28 eV. Within 1.5 eV of the Fermi level it is lowest (0.032) at the lower end of that range."]}, "run_times": {"this_property": ["Our DFT code, r²SCAN+rVV10 single point with density of states (4 atoms, 10×10×10 k-mesh, 19×19×19 k-mesh for the density of states): 9 s on 16 vCPUs (AMD EPYC)."]}}